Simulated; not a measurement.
{"subject": "Diffusion of one O adatom on W(110)", "series": ["Adatoms on W(110), in which the adatom changes", "O adatoms on metals' bcc (110) faces, in which the substrate's metal changes"], "substrate": "The cell has W₆₄ and one adatom, in 10.95 × 10.95 Å at 109°, and is 22.2 Å high. It was cut from the bcc crystal (a = 3.162 Å in r²SCAN+rVV10), with close-packed rows along x, and its lowest 32 atoms are held. The clean slab was relaxed in each semilocal method, also from one random shake, which found nothing lower by over 0.02 eV. No other reconstruction was tried, whatever the real face does.", "method": {"r²SCAN+rVV10": "Plane-wave PAW in the DFT code, with a cutoff of 570 eV (the middle of a smooth one), 3 × 3 k-points centred on Γ, Gaussian smearing of 0.15 eV extrapolated to zero, and a dipole correction. Sites and saddles were run without spin, unless a test of each found a lower magnetic state. Each site and saddle is converged to 0.03 eV/Å on DFT's own forces, and each saddle's DFT curvature along its path is negative or nearly zero, unless a doubt says otherwise. Forces had an SCF tolerance of 1e-6 eV an atom, which is looser than the default. Each energy had the default, and the program's search for lower electronic states.", "PBEsol": "Converged in the same way at its own lattice constant (-0.2%), with a cutoff of 510 eV. Its points began at r²SCAN+rVV10's, and it had no search of its own for other sites or paths.", "RPBE": "Converged in the same way at its own lattice constant (+1.1%), with a cutoff of 510 eV. Its points began at r²SCAN+rVV10's, and it had no search of its own for other sites or paths.", "search": "The learned potential PET-MAD-S v1.6.0 and then PET-OMAD-S v1.0.0, corrected to this case's 8 r²SCAN+rVV10 points, proposed the structures. From 6 unlike places it found 1 site and traced 2 paths between sites. Exchange with the surface's atoms isn't covered. Every energy here is DFT's, but which sites a saddle joins, and the stability of each point in other directions, rest on that corrected potential.", "left_out": "The energies have no zero-point or thermal part, and no spin–orbit coupling. The cell is neutral, and the surface has no defects but those named."}, "known_errors": ["Against 87 measured barriers on flat faces, mostly of metals, r²SCAN+rVV10's median error is 26% (0.08 eV), more often too high than too low, which misses our mark of 20%. Between cases that share an adatom or a substrate and differ by over 0.1 eV, it has the right order in 169 of 186 pairs, with a mean error of 47% of the mean difference. The measurements have errors too, and those of different laboratories sometimes differ severalfold. On the 67 that all three have, the median errors are 25% in r²SCAN+rVV10, 26% in PBEsol and 19% in RPBE.", "Against 26 measured adsorption energies of metal atoms, nearly all on metals, r²SCAN+rVV10's median error is 26% (0.53 eV; always guessing the measured median gives 15%), and it binds too strongly in 21. That misses our mark of 10%.", "A harder search from other starts, begun on another potential, was made for 24 random cases of this sort. It changed none of 31 barriers by over 0.03 eV, and 2 more had a value in only one of the searches. Rearranged structures are only met by chance, and it met one over 0.1 eV below the usual search's lowest in 1 of those cases. In one its lowest site was 1.6 eV (20%) higher.", "In 15 random cases on flat metals, two more layers with a finer k-mesh and more vacuum changed barriers by a mean of 0.01 eV (2% of their mean size) and at most 0.03 eV, and adsorption energies by a mean of 0.04 eV (1% or less of their mean size) and at most 0.14 eV. In 1 case the larger cell gave no barrier. In one more the two cells' lowest sites were unlike structures, 2.8 eV apart.", "In 11 random cases on flat metals, a wider cell changed barriers by a mean of 0.01 eV (3% of their mean size) and at most 0.07 eV, and adsorption energies by a mean of 0.04 eV (1% of their mean size) and at most 0.11 eV. In one more the two cells' lowest sites were unlike structures, 1.1 eV apart."], "meanings": "An adsorption energy is from the clean slab and the free atom, and is negative where the atom binds. A barrier for hopping is the highest saddle on the lowest route that was found from the adatom's lowest site to a copy of it, less that site's energy. A structure counts as rearranged, and not as a site, if an atom of the slab has left its place, or if the adatom lies over 2 Å below where it would touch the slab from above (by covalent radii).", "energies_eV": {"barrier for hopping, in the easiest direction": {"r²SCAN+rVV10": 0.589, "PBEsol": 0.561, "RPBE": 0.437}, "adsorption energy": {"r²SCAN+rVV10": -7.316, "PBEsol": -7.731, "RPBE": -6.758}}, "agreement_between_methods": ["The barrier for hopping spans 0.152 eV among these 3 methods, or 29% of their mean size.", "The adsorption energy spans 0.973 eV among these 3 methods, or 13% of their mean size.", "They agree on the sign of each energy that more than one of them gives."], "rates_per_second": {"about": "At 25, 100, 250 and 400 °C, for crossing one copy of that saddle from the site that its barrier counts from, by transition-state theory with no tunnelling or recrossing. Every method takes r²SCAN+rVV10's prefactors, which treat the adatom alone, on a held slab, as a quantum harmonic oscillator. The prefactors haven't been checked against measurements, and an error of 0.1 eV in a barrier changes a rate 49-fold at 25 °C and 5.6-fold at 400 °C.", "hopping, in the easiest direction": {"prefactor": "7.4e12, 7.4e12, 7.4e12, 7.4e12 (from vibrations of 9.4, 11.0 and 15.6 THz at the site, and 12.3 and 17.7 THz across the saddle)", "r²SCAN+rVV10": "8.2e2, 8.2e4, 1.6e7, 2.9e8", "PBEsol": "2.4e3, 2.0e5, 2.9e7, 4.7e8", "RPBE": "3.0e5, 9.3e6, 4.6e8, 4.0e9", "fastest_over_slowest": "3.7e2, 1.1e2, 29, 14"}}, "routes_in_r²SCAN+rVV10": {"barrier for hopping, in the easiest direction": "Routes of this height span the whole plane. On the corrected potential one of them has 2 moves, of 1.3 and 1.9 Å, and advances by (2.7, 0.0) Å."}, "sites_and_saddles_in_r²SCAN+rVV10": {"lowest site": {"place": "a threefold site", "nearest_neighbours_A": "1 W at 2.05, 2 W at 2.06", "height_over_the_clean_slab's_outermost_atom_A": 1.21, "most_displaced_atom_of_the_slab": "W, by 0.10 Å", "adatom's_Bader_charge_e": -1.17, "adatom's_Hirshfeld_moment_muB": 0.0, "change_in_the_work_function_eV": -0.01, "atoms_around_the_adatom_A": "O 0.00 0.00 0.00; W 1.36 -0.96 -1.19; W 0.38 1.65 -1.16; W -1.43 -0.91 -1.16; W -2.42 1.71 -1.22; W -0.52 0.37 -3.37; W 3.14 1.66 -1.23; W -0.52 -3.51 -1.23; W 2.22 0.37 -3.37; W 0.39 -2.21 -3.37"}, "saddle of the hop": {"energy_over_the_lowest_site_eV": 0.589, "place": "a short bridge", "nearest_neighbours_A": "2 W at 1.94", "height_over_the_clean_slab's_outermost_atom_A": 1.39, "most_displaced_atom_of_the_slab": "W, by 0.09 Å", "adatom's_Bader_charge_e": -1.1, "adatom's_Hirshfeld_moment_muB": 0.0, "change_in_the_work_function_eV": 0.04, "adatom's_rough_share_of_the_motion_along_the_path": 0.95, "atoms_around_the_adatom_A": "O 0.00 0.00 0.00; W -1.42 0.02 -1.33; W 1.42 -0.02 -1.33; W -0.45 -2.64 -1.40; W 0.45 2.64 -1.40; W 2.30 -2.59 -1.41; W -2.30 2.59 -1.41; W 0.45 -1.28 -3.54; W -0.45 1.28 -3.54"}}, "clean_surface": {"work_function_eV": {"r²SCAN+rVV10": 4.98, "PBEsol": 4.91, "RPBE": 4.67}, "top_layer's_d_band_centre_from_the_Fermi_level_eV": {"r²SCAN+rVV10": {"W": 0.0}}}, "free_atom": {"moment_muB": {"r²SCAN+rVV10": 2.0, "PBEsol": 2.0, "RPBE": 2.0}}, "run_times": ["r²SCAN+rVV10 relaxation of a bulk metal in the DFT code (1 atoms): 9 s on 8 vCPUs (AMD EPYC).", "r²SCAN+rVV10 relaxation of a clean slab (64 atoms): 432 s on 16 vCPUs (AMD EPYC).", "search for sites and paths on the learned potential PET-MAD-S v1.6.0 (65 atoms): 97 s on 8 vCPUs (AMD EPYC).", "r²SCAN+rVV10 single points that steer the search in the DFT code (65 atoms): 147 s on 16 vCPUs (AMD EPYC).", "search for sites and paths on the learned potential PET-OMAD-S v1.0.0, corrected to the DFT points so far, 5 runs (65 atoms): 33 to 115 s each on 8 vCPUs (AMD EPYC, Intel Xeon).", "r²SCAN+rVV10 points that settle a minimum, and its search for lower states, in the DFT code (65 atoms): 442 s on 16 vCPUs (AMD EPYC).", "r²SCAN+rVV10 points that settle a saddle, and its search for lower states, in the DFT code (65 atoms): 696 s on 16 vCPUs (AMD EPYC).", "r²SCAN+rVV10 single point of a clean slab, with the search for lower states, in the DFT code (64 atoms): 487 s on 16 vCPUs (AMD EPYC).", "r²SCAN+rVV10 states of a free atom in the DFT code (1 atoms): 51 s on 8 vCPUs (AMD EPYC).", "r²SCAN+rVV10 single points for the adatom's vibrations in the DFT code, 2 runs (65 atoms): 225 to 229 s each on 16 vCPUs (AMD EPYC).", "PBEsol relaxation of a bulk metal in the DFT code (1 atoms): 8 s on 8 vCPUs (AMD EPYC).", "PBEsol relaxation of a clean slab, 2 runs (64 atoms): 22 to 196 s each on 16 vCPUs (AMD EPYC).", "PBEsol single point of a clean slab, with the search for lower states, in the DFT code (64 atoms): 266 s on 16 vCPUs (AMD EPYC).", "PBEsol states of a free atom in the DFT code (1 atoms): 16 s on 8 vCPUs (AMD EPYC).", "PBEsol points that settle a minimum, and its search for lower states, in the DFT code (65 atoms): 218 s on 16 vCPUs (AMD EPYC).", "PBEsol points that settle a saddle, and its search for lower states, in the DFT code (65 atoms): 673 s on 16 vCPUs (AMD EPYC).", "RPBE relaxation of a bulk metal in the DFT code (1 atoms): 7 s on 8 vCPUs (AMD EPYC).", "RPBE relaxation of a clean slab, 2 runs (64 atoms): 18 to 209 s each on 16 vCPUs (AMD EPYC).", "RPBE single point of a clean slab, with the search for lower states, in the DFT code (64 atoms): 380 s on 16 vCPUs (AMD EPYC).", "RPBE states of a free atom in the DFT code (1 atoms): 16 s on 8 vCPUs (AMD EPYC).", "RPBE points that settle a minimum, and its search for lower states, in the DFT code (65 atoms): 352 s on 16 vCPUs (Intel Xeon).", "RPBE points that settle a saddle, and its search for lower states, in the DFT code (65 atoms): 347 s on 16 vCPUs (AMD EPYC)."]}